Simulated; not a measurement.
{"formula": "ZrIrAl", "space_group": "P-62m", "property": "relaxed structure and formation energy", "method": {"name": "r²SCAN", "program": "dft", "known_error": "On alloys and other crystals with few anions or none in our tests, it missed measured formation enthalpies by 0.05 eV per atom and volumes by 1.5% on average. Its competing phases and elements may have used any of our builds. Put on one zero, their energies agreed within 0.13 meV per atom in nine of ten, but about one magnetic run in fifty ended in another state."}, "notes": ["A learned potential took the relaxation's first steps, and DFT finished it. No distortion of lower symmetry was looked for, except any that an order of spins or orbitals brings, so the crystal may be unstable against one.", "The values with spin–orbit coupling rest on a further run, with no atom moved. All the others leave it out.", "The hull is built from a list of measured and predicted phases of these elements, in the same method. Most of those were relaxed by a learned potential and then loosely by DFT, which in a few left the potential's cell as it was.", "In our tests the cohesive energies of 22 transition metals missed by 0.4 eV per atom on average, and a compound carries its elements' errors in proportion.", "The states at the Fermi level are averaged over about 0.1 eV.", "A label such as Ir1 counts that element's sites, in the structure's order.", "The formation energy is relative to ω-Zr (lower in r²SCAN than its usual form), fcc Ir and fcc Al."], "structure": {"cell": {"a": 7.031, "c": 3.647}, "sites": [["Zr", "3f", 0.4084, 0, 0], ["Ir", "1a", 0, 0, 0], ["Ir", "2d", "1/3", "2/3", 0.5], ["Al", "3g", 0.7476, 0, 0.5]], "relaxed_in": "r²SCAN", "before_relaxation": {"source": "a calculated one from the Open Quantum Materials Database", "space_group": "P-62m", "cell": {"a": 7.085, "c": 3.656}, "sites": [["Zr", "3f", 0.4068, 0, 0], ["Ir", "1a", 0, 0, 0], ["Ir", "2d", "1/3", "2/3", 0.5], ["Al", "3g", 0.7454, 0, 0.5]]}}, "values": {"formation_energy_eV_per_atom": -1.005, "energy_above_hull_meV_per_atom": 19, "cohesive_energy_eV_per_atom": 6.47, "band_gap_eV": 0.0, "states_at_fermi_level_per_eV_per_atom": 0.57, "unenhanced_sommerfeld_coefficient_mJ_per_K2_per_mol_of_atoms": 1.35, "density_g_per_cm3": 9.91, "volume_Å3_per_atom": 17.35, "magnetic_order": "none", "formation_energy_with_spin_orbit_eV_per_atom": -1.003, "band_gap_with_spin_orbit_eV": 0.0, "states_at_fermi_level_with_spin_orbit_per_eV_per_atom": 0.55, "dimensions_of_bonding": 3, "is_polar": false, "nearest_neighbours_Å": {"Ir–Al": 2.54, "Zr–Ir": 2.8}, "neighbours": {"Zr": "5 Ir (4 at 2.80 and 1 at 2.87 Å), 6 Al (2 at 3.00 and 4 at 3.10 Å) and 6 Zr (2 at 3.65 and 4 at 3.69 Å)", "Ir1": "6 Al at 2.54 Å and 3 Zr at 2.87 Å", "Ir2": "3 Al at 2.67 Å and 6 Zr at 2.80 Å", "Al": "4 Ir (2 at 2.54 and 2 at 2.67 Å), 6 Zr (2 at 3.00 and 4 at 3.10 Å) and 2 Al at 3.07 Å"}, "shortest_distances_of_other_pairs_Å": {"Ir–Ir": 3.65}, "lowest_mixture_of_other_formulas": [{"formula": "Zr6Ir5Al7", "space_group": "P6_3/mcm", "share_of_atoms": 0.75, "formation_energy_eV_per_atom": -1.01, "structure_is_by_analogy": true}, {"formula": "ZrIr", "space_group": "Cmcm", "share_of_atoms": 0.146, "formation_energy_eV_per_atom": -0.972, "structure_is_from": "the Materials Project"}, {"formula": "ZrIr5Al4", "space_group": "P4/mmm", "share_of_atoms": 0.104, "formation_energy_eV_per_atom": -1.04, "structure_is_from": "Alexandria"}], "energy_above_that_mixture_meV_per_atom": 3}, "notes_on_the_results": {"notes": ["The crystal lies 19 meV per atom above another structure of this formula, one from Alexandria in space group Pnma. That structure has a formation energy of −1.024 eV per atom and 17.3 Å³ per atom, and is listed with 12 atoms in its primitive cell. On its own mesh of k-points, that structure's gap is zero in r²SCAN.", "No lower state came from starting with parallel or opposed spins."]}, "run_times": {"relaxation_and_ground_state": ["The learned potential PET-MAD, first guess at the structure, which DFT may not use (9 atoms): 9 s on 4 vCPUs (AMD EPYC).", "r²SCAN single point, 9 runs (9 atoms): from 12 s (250 k-points, light settings) to 24 s (686 k-points) on 4 vCPUs (Intel Xeon), summing to 2.7 min.", "r²SCAN single point, 3 runs (18 atoms, spin-polarised, light settings): from 15 s (5×5×5 k-mesh) to 49 s (180 k-points) on 16 vCPUs (Intel Xeon), summing to 97 s.", "r²SCAN relaxation (9 atoms, 297 k-points, 6 steps): 29 s on 4 vCPUs (Intel Xeon).", "r²SCAN relaxation (9 atoms, 686 k-points, 6 steps): 24 s on 16 vCPUs (Intel Xeon).", "r²SCAN single point with band energies (9 atoms, 396 k-points, bands at 148 k-points): 6 s on 16 vCPUs (AMD EPYC).", "r²SCAN single point with density of states (9 atoms, 128 k-points, 1,024-point k-mesh for the density of states): 20 s on 4 vCPUs (Intel Xeon).", "r²SCAN+SOC single point with density of states (9 atoms, 128 k-points, 1,024-point k-mesh for the density of states): 28 s on 16 vCPUs (Intel Xeon).", "Together these used 56 vCPU-minutes."]}}